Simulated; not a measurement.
{"formula": "Fr2NbOF5", "space_group": "I4mm", "property": "spin–orbit splittings at the band edges", "method": {"name": "r²SCAN with spin–orbit coupling", "program": "dft", "known_error": "In our tests on 11 semiconductors with no atom heavier than tellurium, r²SCAN's split-off energies were typically 5% under the measured ones (in Carrier and Wei, arXiv:cond-mat/0403409), while its gaps are usually too narrow, and its spin splittings have had only one test against measurement (Sakano et al., arXiv:1205.3005)."}, "notes": ["The bands, and so the gap, were made self-consistent with spin–orbit coupling, with no atom moved.", "Coordinates of k are in the reciprocal axes of the conventional cell.", "The remaining notes are on the crystal's structure and ground state.", "Nearly all the compounds of Fr from which the hull is built are copies of like elements' compounds, so a missing competing phase is likelier than usual.", "In a wide-gap oxide of Ti, V, Nb, Ta, Mo or W, the gap in r²SCAN is typically 0 to 15% below the measured edge of absorption, by our tests."], "structure": {"cell": {"a": 6.46, "c": 9.905}, "sites": [["Fr", "4b", 0, 0.5, 0], ["Nb", "2a", 0, 0, 0.2428], ["O", "2a", 0, 0, 0.0654], ["F", "2a", 0, 0, 0.4536], ["F", "8c", 0.2129, 0.2129, 0.2635]], "relaxed_in": "r²SCAN", "starting_structure": "a guess, made by putting other elements into another crystal's structure, with its cell estimated from like compounds, by learned potentials and a fit to DFT's volumes"}, "values": {"r²SCAN_gap_without_the_coupling_eV": 5.02, "r²SCAN_gap_with_the_coupling_eV": 4.94, "valence_top_at": "zone-boundary point k = (0, 0, 1)", "conduction_bottom_at": "zone-boundary point k = (0, 0, 1)", "valence_spin_splitting_meV": 2, "valence_spin_splitting_coefficient_α_eV_Å": 0.07, "conduction_spin_splitting_meV": 0, "conduction_spin_splitting_coefficient_α_eV_Å": "under 0.05"}, "ground_state": {"method": "r²SCAN", "program": "dft", "energy_above_hull_meV_per_atom": 0, "magnetic_order": "none"}, "notes_on_the_results": {"notes": ["Without the coupling, neither edge is a threefold level that lies clear of the other bands, so no split-off energy is given.", "Spins at the valence edge: the band's two branches lie 1.9 meV apart. The edge lies 0.014 Å⁻¹ from the zone-boundary point k = (0, 0, 1), where time reversal makes them meet, and under 1 meV higher than the band there. Near that point they part by 2αk, with a linear coefficient α of 0.07 eV Å across [0 0 1] and next to nothing along it. The two branches carry next to no spin.", "Spins at the conduction edge: the band's two branches lie within 1 meV of each other. Near the zone-boundary point k = (0, 0, 1) they have no splitting that is linear in k, or one with a coefficient under 0.05 eV Å."]}, "run_times": {"this_property": ["r²SCAN+SOC single point with band energies (9 atoms, 75 k-points, with a search for the band edges over many further k-points): 54 s on 16 vCPUs (AMD EPYC)."]}}